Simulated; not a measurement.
{"formula": "LaRhCuSn2", "space_group": "P4/nmm", "property": "Mössbauer parameters", "of": {"nucleus": "119Sn"}, "method": {"name": "r²SCAN", "program": "dft", "known_error": "In our tests its isomer shifts missed 27 measured ones by 0.12 mm/s on average, and its splittings were typically a quarter off, and too large for tin(II)."}, "notes": ["The parameters are for atoms at rest. Velocities are for the γ ray of 23.87 keV. The splitting has the sign of eQVzz, for the excited level's tabulated quadrupole moment Q of −132 mb (Stone, IAEA, INDC(NDS)-0833, 2021). A site's number counts its element's sites in the structure's order.", "The isomer shift is against CaSnO₃ or SnO₂, from the density at the nucleus by a straight line that is fitted to the measured shifts of 27 sites. How well it ranks similar crystals hasn't been tested.", "Spin–orbit coupling is left out, which can move the gradients at and beside Sn. In our tests it moved some heavy elements' by next to nothing, and Bi's in Bi₂Se₃ by over half."], "structure": {"origin_choice": 2, "cell": {"a": 4.542, "c": 10.571}, "sites": [["La", "2c", 0.25, 0.25, 0.2428], ["Rh", "2c", 0.25, 0.25, 0.6275], ["Cu", "2a", 0.75, 0.25, 0], ["Sn", "2b", 0.75, 0.25, 0.5], ["Sn", "2c", 0.25, 0.25, 0.8729]], "relaxed_in": "r²SCAN", "starting_structure": "a calculated one from the Open Quantum Materials Database"}, "values": {"sites": {"Sn1": {"isomer_shift_mm_per_s": 1.65, "quadrupole_splitting_mm_per_s": 0.62, "Vzz_1e21_V_per_m2": -7.51, "asymmetry": 0, "Vzz_axis": "along c"}, "Sn2": {"isomer_shift_mm_per_s": 1.74, "quadrupole_splitting_mm_per_s": null}}, "mean_isomer_shift_mm_per_s": 1.7}, "ground_state": {"method": "r²SCAN", "program": "dft", "energy_above_hull_meV_per_atom": 11, "magnetic_order": "none"}, "notes_on_the_results": {"notes": ["At Sn2 the calculation gives a quadrupole splitting of 0.00 mm/s, from Vzz = +0.008 along c (towards a neighbouring Rh) and η = 0 (a coarser mesh of k-points changes it by 0.02 mm/s), with Vzz in 10²¹ V/m². The mesh changes the quadrupole splitting by more than its size, so it isn't given as a value.", "By Löwdin's projections, Sn1's valence shell holds 1.33 s and 2.70 p electrons, of which the p orbital along the axis of Vzz holds 0.99 electrons, and the two across it 0.86 each on average; Sn2's valence shell holds 1.44 s and 3.20 p electrons, of which the p orbital along the axis of Vzz holds 1.01 electrons, and the two across it 1.09 each on average. These counts move charge from anions to cations, so they compare only between sites with like neighbours, and to about 0.03 electron. In our tests an imbalance of under 0.2 electron followed the gradient poorly. In a few test crystals an s electron was worth about +3.6 mm/s of shift, and a p electron −0.4."]}, "run_times": {"this_property": ["r²SCAN single point with electric field gradients (10 atoms, 1,800 k-points): 14 s on 16 vCPUs (AMD EPYC).", "r²SCAN single point with electric field gradients (10 atoms, 800 k-points): 37 s on 4 vCPUs (AMD EPYC).", "r²SCAN single point (10 atoms, 384 k-points): 30 s on 4 vCPUs (AMD EPYC).", "Together these used 8.2 vCPU-minutes."]}}